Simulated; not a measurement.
{"formula": "Sm2Mn2Fe15", "space_group": "R-3m", "property": "relaxed structure and formation energy", "method": {"name": "r²SCAN", "program": "our DFT code", "known_error": "On magnetic metals in our tests, it missed measured formation enthalpies by 0.08 eV per atom and volumes by 2% on average. Its competing phases and elements may have used any of our builds. Put on one zero, their energies agreed within 0.13 meV per atom in nine of ten, but about one magnetic run in fifty ended in another state."}, "notes": ["A learned potential took the relaxation's first steps, and DFT finished it. No distortion of lower symmetry was looked for, except any that an order of spins or orbitals brings, so the crystal may be unstable against one.", "The hull is built from a list of measured and predicted phases of these elements, in the same method. Most of those were relaxed by a learned potential and then loosely by DFT, which in a few left the potential's cell as it was.", "The states at the Fermi level are averaged over about 0.1 eV.", "A label such as Fe1 counts that element's sites, in the structure's order.", "Our list of phases has no other structure of this formula, so none was compared.", "Sm is calculated as trivalent, with its 4f electrons held in the core, so their moment and levels are left out. Its PAW file is pslibrary's, regenerated with an added f projector that was set by agreement with VASP.", "Holding 4f in the core leaves false steps in formation energy from one lanthanide to the next. The energy above the hull mostly cancels these steps. r²SCAN puts the magnetic metals Cr, Fe and Co too low in energy beside many of their compounds, so one that has been made can seem unstable, most of all where that element is among its competing phases. In our tests, the formation energies of CoSb, Co₂P, Zr₂Co, HfCo₂, FeGe, FeSi and Cr₃Si lay about 0.1 to 0.2 eV per atom above measured ones, but those of Pt's alloys with Cr or Fe (CrPt₃, FePt, FePt₃ and Fe₃Pt) lay about as far below. A frozen 4f shell overstates the lanthanides' contraction.", "r²SCAN can give a metal moments that are too large, or that the real one lacks, and can choose the wrong order."], "structure": {"cell": {"a": 8.675, "c": 12.416}, "sites": [["Sm", "6c", 0, 0, 0.3437], ["Mn", "6c", 0, 0, 0.1026], ["Fe", "9d", 0.5, 0, 0.5], ["Fe", "18f", 0.295, 0, 0], ["Fe", "18h", 0.1671, 0.8329, 0.1762]], "relaxed_in": "r²SCAN", "before_relaxation": {"source": "a calculated one from the Materials Project", "space_group": "R-3m", "cell": {"a": 8.467, "c": 12.351}, "sites": [["Sm", "6c", 0, 0, 0.3465], ["Mn", "6c", 0, 0, 0.0956], ["Fe", "9d", 0.5, 0, 0.5], ["Fe", "18f", 0.2882, 0, 0], ["Fe", "18h", 0.1639, 0.8361, 0.1753]]}}, "values": {"formation_energy_eV_per_atom": 0.057, "energy_above_hull_meV_per_atom": 63, "band_gap_eV": 0.0, "states_at_fermi_level_per_eV_per_atom": 0.8, "unenhanced_sommerfeld_coefficient_mJ_per_K2_per_mol_of_atoms": 1.89, "density_g_per_cm3": 7.68, "volume_Å3_per_atom": 14.2, "magnetic_order_without_4f_moments": "ferromagnetic", "kind_of_order_is_decided_in_this_method": true, "net_moment_without_4f_moments_μB_per_formula_unit": 44.8, "dimensions_of_bonding": 3, "is_polar": false, "nearest_neighbours_Å": {"Fe–Fe": 2.45, "Mn–Mn": 2.55, "Sm–Mn": 2.99}, "neighbours": {"Sm": "1 Mn at 2.99 Å and 18 Fe at 3.07 to 3.33 Å", "Mn": "1 Mn at 2.55 Å, 12 Fe (3 at 2.63, 3 at 2.67 and 6 at 2.86 Å) and 1 Sm at 2.99 Å", "Fe1": "8 Fe (4 at 2.45 and 4 at 2.51 Å), 2 Mn at 2.63 Å and 2 Sm at 3.33 Å [icosahedron]", "Fe2": "8 Fe at 2.45 to 2.64 Å, 2 Mn at 2.86 Å and 2 Sm at 3.07 Å [distorted icosahedron]", "Fe3": "8 Fe (4 at 2.51, 2 at 2.55 and 2 at 2.64 Å), 1 Mn at 2.67 Å and 3 Sm (1 at 3.09, 1 at 3.24 and 1 at 3.26 Å) [distorted icosahedron]"}, "shortest_distances_of_other_pairs_Å": {"Sm–Sm": 3.88}, "lowest_mixture_of_other_formulas": [{"formula": "Fe", "share_of_atoms": 0.789}, {"formula": "SmMn2", "space_group": "Fd-3m", "share_of_atoms": 0.158, "formation_energy_eV_per_atom": -0.036, "structure_is_by_analogy": true}, {"formula": "Sm", "share_of_atoms": 0.053}], "energy_above_that_mixture_meV_per_atom": 63}, "notes_on_the_results": {"notes": ["The formation energy is relative to rhombohedral Sm, antiferromagnetic δ-Mn (lower in r²SCAN than its usual form) and ferromagnetic bcc Fe."]}, "run_times": {"relaxation_and_ground_state": ["The learned potential PET-OMat, first guess at the structure, which DFT may not use (19 atoms): 11 s on 4 vCPUs (AMD EPYC).", "Our DFT code, r²SCAN single point, 2 runs (19 atoms, spin-polarised): 12 s (50 k-points) and 3.1 min (400 k-points) on 4 vCPUs.", "Our DFT code, r²SCAN single point, 11 runs (spin-polarised): from 10 s (19 atoms, 196 k-points, light settings) to 33 s (19 atoms, 400 k-points) on 16 vCPUs, summing to 3.4 min.", "Our DFT code, r²SCAN single point, 3 runs (38 atoms, 98 k-points, spin-polarised, light settings): 4 to 5 s each on one H100 GPU, summing to 13 s.", "Our DFT code, r²SCAN relaxation (19 atoms, 175 k-points, spin-polarised, 11 steps): 6 s on one H100 GPU.", "Our DFT code, r²SCAN relaxation, 2 runs (19 atoms, 175 k-points, spin-polarised): 21 s (2 steps) and 42 s (6 steps) on 16 vCPUs (AMD EPYC).", "Our DFT code, r²SCAN relaxation (19 atoms, 175 k-points, spin-polarised, 6 steps): 1.9 min on 4 vCPUs (Intel Xeon Platinum 8488C).", "Our DFT code, r²SCAN single point, 3 runs (19 atoms, 175 k-points, spin-polarised, light settings): 29 s to 8.4 min each on 16 vCPUs, summing to 15 min.", "Our DFT code, r²SCAN single point with band energies (19 atoms, 400 k-points, bands at 98 k-points, spin-polarised): 46 s on 16 vCPUs (AMD EPYC).", "Together these used 5.8 vCPU-hours and 19 s of an H100."]}}